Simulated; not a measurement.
{"formula": "Cs2HgPtCl6", "space_group": "I4/mmm", "property": "band gap", "method": {"name": "HSE06, without phonons or spin–orbit coupling, but for the values that name the coupling", "program": "dft", "known_error": "We have no test on such crystals, and in our tests on nine compounds of Pd, Pt or Ir without moments, none an oxide, fluoride or chloride, HSE06 missed the measured gap by 0.3 eV on average, either way."}, "notes": ["HSE06's band edges were sought on its k-mesh, at points where the ground state's bands lie at or near their edges, and where its own levels pointed to a narrower gap. So a place that symmetry doesn't fix is usually taken from those bands, and is only rough.", "The change that spin–orbit coupling makes to the gap is from HSE06 made self-consistent with it.", "Coordinates of k are in the reciprocal axes of the conventional cell."], "structure": {"cell": {"a": 7.416, "c": 10.703}, "sites": [["Cs", "4d", 0, 0.5, 0.25], ["Hg", "2a", 0, 0, 0], ["Pt", "2b", 0, 0, 0.5], ["Cl", "4e", 0, 0, 0.2194], ["Cl", "8h", 0.2795, 0.2795, 0]], "relaxed_in": "r²SCAN+rVV10", "starting_structure": "a calculated one, made by putting other elements into a structure from the Materials Project or the Crystallography Open Database and relaxing it with the learned potential PET-OMat"}, "values": {"band_gap_eV": 2.4, "gap_type": "indirect", "valence_top_at": "near k = (0, 0, 0.4)", "conduction_bottom_at": "zone-boundary point k = (0.5, 0.5, 0.5)", "least_direct_gap_eV": 2.48, "least_direct_gap_at": "zone-boundary point k = (0.5, 0.5, 0.5)", "band_gap_with_spin_orbit_eV": 2.25, "least_direct_gap_with_spin_orbit_eV": 2.3}, "ground_state": {"method": "r²SCAN+rVV10", "program": "dft", "energy_above_hull_meV_per_atom": 31, "band_gap_eV": 1.5, "band_gap_with_spin_orbit_eV": 1.31, "magnetic_order": "none"}, "run_times": {"this_property": ["HSE06 single point with band energies, 2 runs (10 atoms): 6 s (16 k-points, bands at 2 k-points) and 15 s (3×3×3 k-mesh, bands at 7 k-points) on 16 vCPUs.", "HSE06+SOC single point with band energies (10 atoms, 16 k-points, bands at 2 k-points): 36 s on 16 vCPUs (AMD EPYC).", "Together these used 15 vCPU-minutes."]}}